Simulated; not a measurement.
{"formula": "AgNi2GaF8", "space_group": "Cmmm", "property": "refractive index and optical absorption", "method": {"name": "r²SCAN+U by independent particles, moved to HSE06's gap, without excitons, local fields, phonons or spin–orbit coupling", "program": "dft", "known_error": "We have no test on magnets, and in our tests on 54 other crystals with direct gaps over 1.2 eV, it missed the refractive index measured below the gap by 3% on average."}, "notes": ["In a magnet one shift for all transitions is crude, and those within an ion's own shell, which colour many such crystals, are missing.", "The onsets share the error of HSE06's gap. In our tests on 44 magnetic insulators of 3d metals, HSE06 missed the measured gap, mostly an edge of absorption, by 0.7 eV on average, and was usually too wide.", "The remaining notes are on the crystal's structure and ground state.", "In our tests on five chlorides and bromides, the gap in r²SCAN with a U was up to 1.5 eV too narrow. We have tested no fluoride, whose gap may be several eV too narrow.", "r²SCAN+U can choose the wrong magnetic order, or give one to a crystal that really has none."], "structure": {"cell": {"a": 6.656, "b": 6.807, "c": 6.489}, "sites": [["Ag", "2a", 0, 0, 0], ["Ni", "4l", 0, 0.5, 0.2528], ["Ga", "2d", 0, 0, 0.5], ["F", "4i", 0, 0.3286, 0], ["F", "4j", 0, 0.2915, 0.5], ["F", "8o", 0.2032, 0, 0.2999]], "relaxed_in": "r²SCAN+U (U = 2.4 eV on Ni)", "starting_structure": "a calculated one from the Alexandria database"}, "values": {"refractive_index_at_long_wavelengths": 1.56, "electronic_permittivity": 2.43, "refractive_index_at_589_nm": 1.57, "refractive_index_at_589_nm_by_polarisation": {"along a": 1.56, "along b": 1.57, "along c": 1.59}, "birefringence_at_long_wavelengths": 0.03, "birefringence_at_589_nm": 0.035, "abbe_number": 44, "onset_of_direct_absorption_at_1_per_μm_eV": 3.81, "onset_above_band_gap_eV": 0.48, "onset_of_direct_absorption_at_10_per_μm_eV": 5.26, "direct_absorption_at_589_nm_per_μm": 0, "efficiency_of_an_ideal_solar_cell_0.5_μm_thick_by_direct_absorption_percent": 0.2}, "ground_state": {"method": "r²SCAN+U", "program": "dft", "energy_above_hull_meV_per_atom": 85, "magnetic_order": "antiferromagnetic"}, "notes_on_the_results": {"notes": ["Every transition is moved up by 1.54 eV, which makes the least direct gap 3.71 eV, as in HSE06. The band gap in HSE06 is 3.33 eV, and without phonons nothing is absorbed between the two.", "The transition across r²SCAN+U's least direct gap, at Γ, is forbidden or nearly so: its Kane energy 2|p|²/m is under 0.01 eV. No transition at that point up to 3.0 eV higher has a mean Kane energy of 1 eV.", "Some polarisation reaches 1 per μm at 3.79 eV, and at 3.98 eV all of them do, a spread of 0.19 eV. By axis, it is first reached at 3.98 eV along a, 3.82 eV along b and 3.79 eV along c.", "Up to 11 eV, the mean ε₂, smoothed by 0.1 eV, has peaks of 0.48 at 4.1 eV, 0.36 at 5.2 eV, 1.3 at 8.5 eV and 1.8 at 9.5 eV."]}, "run_times": {"this_property": ["HSE06 single point with band energies (12 atoms, 64 k-points, bands at 3 k-points, spin-polarised): 41 s on 16 vCPUs (AMD EPYC).", "r²SCAN+U single point with independent-particle optics (12 atoms, 256 k-points, 106 bands, k·p interpolation between the k-points, spin-polarised): 3.1 min on 4 vCPUs (AMD EPYC).", "r²SCAN+U single point with independent-particle optics (12 atoms, 256 k-points, 1 k-point for the optics, 28 empty bands, spin-polarised): 2.1 min on 4 vCPUs (AMD EPYC).", "Together these used 32 vCPU-minutes."]}}